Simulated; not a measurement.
{"formula": "MnCr2TiO6", "space_group": "R3", "property": "magnetocrystalline anisotropy and orbital moments", "method": {"name": "r²SCAN with spin–orbit coupling, in the projected form, by second variation, without the spins' canting", "program": "dft", "known_error": "On insulators with first-row d³ or high-spin d⁵ ions in our tests, it missed the measured anisotropy by up to 0.35 meV per magnetic atom. On eight of those in the DFT code, second variation missed by up to 0.13 meV, which was half of that crystal's measured value, and gave the wrong sign for one with a tiny anisotropy. r²SCAN has no unique form for spins that can tilt. On 60 random magnets with small cells, in the DFT code but with older PAW data and coarser k-meshes, the spin–orbit part in its multicollinear form, which we trust less, differed from the projected form's by a median of 21%, and had the other sign for 6."}, "notes": ["The anisotropy is for 0 K, and includes the dipolar energy. We haven't tested the orbital moments against measurements.", "The remaining notes are on the crystal's structure and ground state.", "In our tests on oxides, the gap in r²SCAN with a U missed measured ones by 0.5 eV on average, and was about as often too wide as too narrow.", "r²SCAN+U can choose the wrong magnetic order, or give one to a crystal that really has none."], "caution": "Some of these results are doubtful; see the notes after them.", "values": {"anisotropy_constant_MJ_per_m3": -0.024, "anisotropy_energy_meV_per_magnetic_atom": -0.0051, "easy_plane_at_right_angles_to": "c", "direction_is_clear_of_the_known_error": false, "spin_magnetisation_T": 0.11, "orbital_moments_μB": {"spins along c": {"Cr1": -0.023, "Cr2": -0.023}, "spins along a": {"Cr1": -0.022, "Cr2": -0.023}}}, "structure": {"cell": {"a": 5.076, "c": 13.759}, "sites": [["Mn", "3a", 0, 0, 0], ["Cr", "3a", 0, 0, 0.2106], ["Cr", "3a", 0, 0, 0.7111], ["Ti", "3a", 0, 0, 0.5091], ["O", "9b", -0.0028, 0.3162, 0.1197], ["O", "9b", 0.0574, 0.6954, 0.2798]], "relaxed_in": "r²SCAN+U (U = 1.7 eV on Mn, 1 eV on Cr and 1.4 eV on Ti)", "starting_structure": "a calculated one from the Alexandria database"}, "ground_state": {"method": "r²SCAN+U", "program": "dft", "energy_above_hull_meV_per_atom": 48, "magnetic_order": "ferrimagnetic"}, "notes_on_the_results": {"notes": ["In the calculated order, spins are opposed in all of the Cr1–Mn pairs at 2.90 Å and in all of the Cr2–Mn pairs at 2.99 Å. An element's sites are numbered as they come in the structure. The real crystal's pattern can be another.", "Spin–orbit coupling is added to the collinear state by second variation. In r²SCAN the spin moments within atomic spheres are Mn −4.00, Cr1 2.34, Cr2 2.43, Ti −0.04 μB. This calculation leaves out the U, so its moments and gap differ from the ground state's. The magnetic atoms are taken to be those of Mn, Cr1 and Cr2. Without spin–orbit coupling, and on a rough k-mesh, the gap is about 1.7 eV.", "The spins come out lying in the plane at right angles to c. Along c they cost 0.0051 meV per magnetic atom more, so K = −0.0240 MJ/m³. K is less than semilocal functionals usually miss by in an insulator, so which direction is easier isn't settled.", "In meV per magnetic atom, the energy along a less that along c is made of −0.0066 from spin–orbit coupling in second variation and +0.0015 from the dipolar fields between the atoms (without a sample's shape). Half the change in each element's spin–orbit energy is Mn −0.0007, Cr −0.0058, Ti −0.0011, O +0.0008. That splits what two elements cause together equally between them, and would add up to the first part if second order were exact.", "Orbital moments are means over a site's atoms, projected on orthogonalised (Löwdin) atomic orbitals, in second variation, and positive where parallel to the atom's spin.", "The anisotropy field 2|K|/M would be 0.53 T, but no field, magnetic hardness or energy product is given as a value, since K's sign isn't settled.", "The dipolar part is summed over the spin density of the run without spin–orbit coupling. It leaves out each atom's field on itself, taking an atom to be all the points that lie nearest to it. With touching spheres as the atoms, it would be +0.0051 meV per magnetic atom, in place of +0.0015.", "In its projected form, r²SCAN sees the spin density only along the direction that is being tested, so a tilt of the spins away from that direction has no exchange field. Symmetry lets the spins cant when they lie along some of these directions. The projected form leaves out the energy of that canting, which can exceed the whole anisotropy, and reverse its sign. Second variation in the multicollinear form, which includes canting but can also give an ion a false anisotropy, above all one of spin ½, would make the whole energy along a less that along c −0.0115 meV per magnetic atom, in place of −0.0051.", "The finest k-mesh has 784 points, with a smearing of 0.05 eV. The directions are compared by their free energies at that smearing. The PAW data and the cutoff, of 594 eV, are the defaults of the DFT code."]}, "run_times": {"this_property": ["r²SCAN single point (10 atoms, 98 k-points, spin-polarised): 12 s on 4 vCPUs (Intel Xeon).", "NumPy and SciPy, dipolar sum over the spin density: 5 s on 4 vCPUs (Intel Xeon).", "r²SCAN single point with force-theorem magnetic anisotropy, continued from the converged state, 3 runs (10 atoms, 98 k-points, spin-polarised): from 24 s to 1.7 min (784-point k-mesh for the non-self-consistent bands) on 4 vCPUs (Intel Xeon), summing to 3.5 min.", "Together these used 15 vCPU-minutes."]}}